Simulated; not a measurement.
{"formula": "SnS2", "space_group": "P-3m1", "property": "how the gap and the moments change with volume and pressure", "method": {"name": "a calculation under pressure, starting from the crystal as relaxed in r²SCAN", "program": "our DFT code", "run_in": "r²SCAN", "as_run": ["Our DFT code calculated the response to pressure, in r²SCAN."], "in_general": "The crystal is held at 2% less and more volume, or 1% if its gap is narrow, with its shape and atoms relaxed, in the ground state's own method and magnetic order. The gap is that method's own, and not a hybrid's. No slope counts where the two sides differ widely, as when another band edge or spin state takes over. Our DFT code or VASP gives each cell's forces, stress, moments and levels. Our DFT code relaxes the atoms, and our own scripts do so for VASP, whose stress they correct for its cutoff. They also choose the cells and take differences."}, "notes": ["These calculations were built for searches that have targets. A number that is said to meet or count for no target, or not to be judged, is one that we don't rely on."], "structure": {"cell": {"a": 3.673, "c": 6.275}, "sites": [["Sn", "1a", 0, 0, 0], ["S", "2d", "1/3", "2/3", 0.233]], "relaxed_in": "r²SCAN", "starting_structure": "a measured one from the Crystallography Open Database"}, "values": {"gap's_slope_with_the_logarithm_of_the_volume_in_eV": 0.47, "gap's_slope_with_pressure_in_meV_per_GPa": null, "least_direct_gap's_slope_with_the_logarithm_of_the_volume_in_eV": -0.34, "growth_of_the_moments_for_1%_more_volume_in_%": null, "bulk_modulus_under_hydrostatic_pressure_in_GPa": null}, "notes_on_the_results": {"notes": ["Our DFT code calculated the response to pressure, in r²SCAN.", "Under pressure: with 2% less and more volume (steps of 0.02 in ln V), and the shape and atoms relaxed, the pressure changes by +0.27 and −0.19 GPa, which is a bulk modulus of 11.5 GPa. Each 1% of volume changes a by 0.04% and c by 0.91%. Since layers, chains and molecules are too easily squeezed without dispersion forces, that modulus can't be trusted, and nor can a slope per GPa, so neither counts for a target.", "The r²SCAN gap changes by −9 meV when squeezed and by +9 meV when stretched, so dE/d ln V is 0.47 eV and dE/dP is −40.6 meV per GPa.", "The least direct gap changes by +8 meV when squeezed and by −5 meV when stretched, so its dE/d ln V is −0.34 eV and its dE/dP is 29.3 meV per GPa."]}, "run_times": {"this_calculation": ["Our DFT code, r²SCAN relaxation in a fixed cell, 5 runs (3 atoms, 600 k-points): from 3 s (1 step) to 9 s (4 steps) on 4 vCPUs (Intel Xeon), summing to 29 s.", "Our DFT code, r²SCAN single point with band energies, 3 runs (3 atoms, 144 k-points, bands at 43 k-points): 2 s each on 4 vCPUs (Intel Xeon), summing to 6 s.", "Together these used 2.3 vCPU-minutes."]}}